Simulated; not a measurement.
{"formula": "SrSnOTe", "space_group": "Pnma", "property": "Seebeck coefficient against doping and temperature", "of": {"carriers": "holes"}, "method": {"name": "Boltzmann equation at a constant relaxation time, on r²SCAN's bands with spin–orbit coupling and without rVV10", "program": "The DFT code and BoltzTraP2 26.3.1", "known_error": "In our only tests with gaps over 1 eV in r²SCAN, on three oxides and TiCoSb, whose gaps reach 2.2 eV, it fell short of all 14 measured coefficients, typically by a third. Our checks add no k-points between the lines that a note describes, so a value can occasionally be off by several times what they show, above all where many bands cross near an edge, as in a supercell."}, "notes": ["Each mass is that of one parabolic band with as many holes and the same conductivity or Seebeck coefficient.", "The values without an axis are for grains of all orientations side by side.", "While one sign of carrier conducts, the coefficient depends on how the relaxation time changes with energy, and not on its length. The second set of values has scattering in proportion to the density of states, which in doped crystals missed measurements by more, nearly always falling short, and sometimes had the wrong sign.", "The highest power factor is sought among the dopings of 10¹⁷ to 10²¹ per cm³ that give the coefficient the carriers' own sign, and leave the Fermi level within 0.5 eV of the gap.", "Doping only moves the Fermi level in the static crystal's bands, which is crude at 10²¹ per cm³. Phonon drag and polarons are left out, and whether the crystal can be so doped or so heated isn't calculated.", "The remaining notes are on the crystal's structure and ground state.", "The gap in r²SCAN+rVV10 is typically 20 to 30% too narrow, by our tests."], "caution": "The crystal's structure or ground state is in some doubt; see the notes after the results.", "values": {"net_doping_per_cm3": [1e+18, 1e+19, 1e+20, 1e+21], "seebeck_coefficient_microvolt_per_K": {"300 K": [473, 276, 103, 25], "600 K": [558, 361, 174, 47], "900 K": [605, 414, 223, 67]}, "seebeck_coefficient_with_scattering_by_density_of_states_microvolt_per_K": {"300 K": [441, 245, 74, 11], "600 K": [515, 318, 131, 21], "900 K": [559, 363, 172, 30]}, "seebeck_coefficient_by_axis_microvolt_per_K": {"a": {"300 K": [496, 298, 118, 24], "600 K": [582, 384, 195, 41], "900 K": [617, 434, 239, 57]}, "b": {"300 K": [468, 272, 101, 27], "600 K": [556, 359, 174, 52], "900 K": [607, 414, 223, 73]}, "c": {"300 K": [469, 272, 89, 11], "600 K": [533, 335, 141, 21], "900 K": [569, 374, 179, 33]}}, "conductivity_over_relaxation_time_1e18_per_ohm_m_s": {"300 K": [0.046, 0.47, 4.6, 40], "600 K": [0.046, 0.46, 4.5, 38], "900 K": [0.044, 0.44, 4.3, 36]}, "conductivity_over_relaxation_time_by_axis_1e18_per_ohm_m_s": {"a": {"300 K": [0.022, 0.23, 2.7, 33], "600 K": [0.026, 0.26, 2.8, 30], "900 K": [0.028, 0.28, 2.9, 28]}, "b": {"300 K": [0.099, 0.98, 9.4, 80], "600 K": [0.094, 0.94, 9.1, 79], "900 K": [0.091, 0.9, 8.8, 76]}, "c": {"300 K": [0.019, 0.19, 1.8, 5.8], "600 K": [0.016, 0.16, 1.5, 5.7], "900 K": [0.014, 0.13, 1.2, 5.4]}}, "undoped_seebeck_coefficient_microvolt_per_K": {"600 K": 31, "900 K": 29}, "undoped_seebeck_coefficient_with_scattering_by_density_of_states_microvolt_per_K": {"600 K": 656, "900 K": 477}, "undoped_seebeck_coefficient_by_axis_microvolt_per_K": {"a": {"600 K": -539, "900 K": -329}, "b": {"600 K": 266, "900 K": 194}, "c": {"600 K": 760, "900 K": 366}}, "undoped_conductivity_over_relaxation_time_1e18_per_ohm_m_s": {"600 K": 5.2e-05, "900 K": 0.0052}, "undoped_conductivity_over_relaxation_time_by_axis_1e18_per_ohm_m_s": {"a": {"600 K": 5.3e-05, "900 K": 0.0053}, "b": {"600 K": 9.1e-05, "900 K": 0.0091}, "c": {"600 K": 1.2e-05, "900 K": 0.0011}}, "undoped_carriers_of_each_sign_per_cm3": {"600 K": 600000000000000.0, "900 K": 6.4e+16}, "fermi_level_below_the_valence_band_top_eV": {"300 K": [-0.08, -0.02, 0.08, 0.39], "600 K": [-0.21, -0.09, 0.06, 0.38], "900 K": [-0.36, -0.18, 0.02, 0.37]}, "conductivity_mass_in_electron_masses": {"300 K": [0.61, 0.61, 0.61, 0.71], "600 K": [0.62, 0.62, 0.63, 0.73], "900 K": [0.64, 0.64, 0.65, 0.78]}, "seebeck_mass_in_electron_masses": {"300 K": [0.85, 0.84, 0.8, 0.84], "600 K": [0.83, 0.82, 0.83, 0.8], "900 K": [0.83, 0.83, 0.84, 0.76]}, "highest_power_factor_over_relaxation_time_1e10_W_per_m_K2_s": {"300 K": 5.1, "600 K": 14, "900 K": 25}, "doping_at_that_power_factor_per_cm3": {"300 K": 5e+19, "600 K": 2e+20, "900 K": 3e+20}, "seebeck_coefficient_at_that_power_factor_microvolt_per_K": {"300 K": 143, "600 K": 122, "900 K": 141}, "gap_of_these_bands_eV": 1.25}, "structure": {"cell": {"a": 8.511, "b": 4.299, "c": 11.291}, "sites": [["Sr", "4c", 0.1631, 0.25, 0.0574], ["Sn", "4c", 0.0646, 0.25, 0.7301], ["O", "4c", 0.4727, 0.25, 0.6046], ["Te", "4c", 0.1603, 0.25, 0.3573]], "relaxed_in": "r²SCAN+rVV10", "starting_structure": "a calculated one from the Open Quantum Materials Database"}, "ground_state": {"method": "r²SCAN+rVV10", "program": "dft", "energy_above_hull_meV_per_atom": 57, "magnetic_order": "none"}, "notes_on_the_results": {"notes": ["The bands have a gap of 1.25 eV, against a gap of 1.31 eV without spin–orbit coupling.", "Within 0.3 eV of their top, the valence bands have maxima at Γ (one valley).", "The sums count the calculated bands' states within 1.2 eV of the band edges, with BoltzTraP2's limit on the Fermi function's argument (fd._FD_XMAX) set to 60. For the second set, our script finds the mean squared velocity at each energy in bins of 0.005 meV, on up to eight randomly shifted k-meshes.", "BoltzTraP2 interpolated the bands from 723 k-points that symmetry leaves distinct, and misses further points near the edges by about 1 meV. The crystal's lattice planes lie up to 11.3 Å apart, so each k-point near a band edge was put on a line of 12 across the zone, at right angles to those planes. As a check, the sums were repeated with lines of half as many, and with a Fourier series that is smoother from one line to the next, each time with other random shifts. That changes the given tables of Seebeck coefficients and conductivities by 3% or less, with a coefficient's size taken as at least 86 μV/K and at most 500.", "The undoped values hang on the gap, and the coefficient above all on the assumption that electrons and holes have the same relaxation time. At 600 and 900 K they hold only for a perfect crystal, since a real one's defects can outnumber so few carriers. At 300 K so few carriers cross the gap that they aren't given.", "The remaining notes are on the crystal's structure and ground state.", "The crystal's relaxation moved far from the starting structure."]}, "run_times": {"this_property": ["r²SCAN single point, 2 runs (16 atoms): 15 s (30 k-points) and 27 s (108 k-points) on 4 vCPUs (AMD EPYC).", "r²SCAN single point with band energies (16 atoms, 30 k-points, bands at 54 k-points): 13 s on 16 vCPUs (AMD EPYC).", "r²SCAN single point with band energies, 2 runs (16 atoms, 30 k-points): 25 s (bands at 16 k-points) and 28 s (bands at 19 k-points) on 4 vCPUs (AMD EPYC).", "r²SCAN+SOC single point with band energies, 5 runs (16 atoms, 30 k-points): from 30 s (bands at 14 k-points) to 6.0 min (bands at 131 k-points) on 16 vCPUs (Intel Xeon), summing to 15 min.", "r²SCAN+SOC single point with band energies, 2 runs (16 atoms, 30 k-points, bands at 161 k-points): 2.0 to 6.3 min each on 16 vCPUs (Intel Xeon).", "BoltzTraP2, band interpolation and Boltzmann transport, 3 runs (16 atoms, 10 bands): from 19 s to 31 s (both of those: 723 irreducible k-points) on 4 vCPUs (AMD EPYC), summing to 76 s.", "BoltzTraP2, band interpolation and search for valleys (16 atoms, 10 bands, 407 irreducible k-points): 9 s on 4 vCPUs (AMD EPYC).", "Together these used 6.4 vCPU-hours."]}}